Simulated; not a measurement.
{"step": "Ru(OH)* → RuO* + H*", "face": "Ru(0001)", "about": "Part of a network of reactions for the thermal atomic layer deposition of Ru on itself. The slab was cut from the crystal at rev-vdW-DF2's lattice (a = 2.711, c = 4.276 Å), and is 6.4 Å thick, with its lowest 50% of atoms held. In rev-vdW-DF2's tests of this slab with Cl, CO and an adatom, a finer k-mesh than the energies' moved an energy of adsorption by up to 0.01 eV (0.5%), a wider cell (where the site was the same) by 0.01 eV (0.6%), and more held layers by 0.07 eV (3.3%), where the percentages are of those energies' mean size.", "method": "Plane-wave PAW DFT in our DFT code. rev-vdW-DF2 made the structures and vibrations, from starts that learned potentials proposed, and r²SCAN+rVV10, optB88-vdW and RPBE are single points on those structures. optB88-vdW is close kin to rev-vdW-DF2, so their agreement shows little, and RPBE has no dispersion, so it binds large fragments too weakly. A star marks what is adsorbed. Each fragment is alone in its cell on a clean face, where a film that grows is crowded and rough. Energies are electronic, with no zero-point energy unless they say so. The slab is Ru64, with its lowest 32 atoms held, in a cell of 1.02 nm² by 22.5 Å, with a dipole correction. Its k-mesh is 2×2 shifted for structures and 3×3 shifted for energies, which are extrapolated from a Gaussian smearing of 0.2 eV. Each energy had a search for lower electronic states. rev-vdW-DF2's also tested for a magnet, and the other methods have spin only where it found one. Wavenumbers are with the slab held still, so by the reduced mass the stretch of a bond to one of its atoms is too low, by up to about half where that atom is much the lighter. Reactants and products are each at their lowest found, and apart, from runs that aren't among those timed here. Atoms count as bonded within 1.22 times the sum of their covalent radii plus 0.1 Å, and hollows of different stacking aren't told apart.", "search": "The learned potential PET-MAD began 18 scans and 40 guesses with the bonds half made, and refined the lowest, which it also tried at 24 other places. Another learned potential climbed from 32 copies of the lowest tops. DFT tried 2 of the lowest paths, and a lower one may exist. Moves between sites and conformers are taken to be faster than the step. One calculator jumped between all these structures, which is the likely cause of any warning on its trajectory's energy.", "known_errors": ["Against 15 barriers of small molecules on Ru, Rh, Ir and NiAl, derived from measurements (three are those of functionals that match molecular beams, one of them RPBE), the mean absolute error was 0.41 eV (46% of the mean size) in rev-vdW-DF2, 0.50 (55%) in r²SCAN+rVV10, 0.35 (39%) in optB88-vdW and 0.16 (18%) in RPBE. On average rev-vdW-DF2 put the 7 from the gas 0.56 eV (77%) too low, the 5 splittings on the surface 0.29 eV (31%) too low and the 3 recombinations 0.28 eV (22%) too high. In rev-vdW-DF2, 29 differences between them of over 0.2 eV (0.87 on average) were 58% off, and 86% had the right sign. So rev-vdW-DF2 missed our pass mark (0.2 eV and 25%, with differences under 50% off and 85% right in sign). RPBE met it. Trends between faces are barely tested. No measured case had a halogen, a precursor or a large ligand, or was on Mo or a silicide.", "In all 26 whole reactions that were checked against tabulated enthalpies (of metal halides, carbonyls and RuO₄), all four methods put the way from the gaseous precursor to the film too far uphill, by a mean 1.6 to 1.9 eV a molecule (47% to 57% of the mean size). Their spread doesn't show this error, and how it's shared among the steps is unknown.", "A random 162 steps were searched again on PET-MAD alone, about three times as hard and from another seed. In rev-vdW-DF2 its top was over 0.1 eV lower (about 14% of a typical barrier) in 24, and that much higher in 11. Only 10 of the lower ones were converged saddles that lead to the products, and those were at most 0.5 eV lower.", "As a test of the program alone, VASP made r²SCAN+rVV10 single points on the same structures for 1099 steps of smaller fragments without spin. Its barriers differed from our DFT code's by a mean 0.004 eV (0.6% of their mean size), and by at most 0.03."], "outcome": "The top is a saddle that was converged on DFT's forces, with a negative curvature along its mode. DFT relaxations from its two sides gave the structures before and after it. Those could stop at 0.05 eV/Å, so either may be a shelf and no true minimum.", "top_above_the_reactants_eV": {"rev-vdW-DF2": 1.27, "r²SCAN+rVV10": 1.3, "optB88-vdW": 1.34, "RPBE": 1.55, "range": "0.28 eV, 21% of their mean size (0.07 eV without RPBE)"}, "reaction_energy_eV": {"rev-vdW-DF2": 0.1, "r²SCAN+rVV10": 0.12, "optB88-vdW": 0.14, "RPBE": 0.13, "range": "0.04 eV, 33% of their mean size (0.04 eV without RPBE)", "signs": "agree"}, "rates": {"about": "By transition-state theory, at kT/h over the highest in free energy of the top and the two sides, with no tunnelling, diffusion or count of equivalent paths. Where two fragments meet, a constant is per site, and is to be multiplied by both coverages. The adsorbate's atoms vibrate harmonically on a rigid slab, with imaginary modes and those under 50 cm⁻¹ raised to that, which understates the entropy of what is loosely bound.", "°C": [200, 300, 400], "forward": {"rev-vdW-DF2_zero_point_change_to_the_top_eV": -0.17, "rev-vdW-DF2_prefactor_over_the_top_at_300_°C_per_s": "5.8e+11", "log10_rate_constant_per_s": {"rev-vdW-DF2": [0.1, 2.1, 3.6], "r²SCAN+rVV10": [-0.3, 1.8, 3.3], "optB88-vdW": [-0.6, 1.6, 3.1], "RPBE": [-2.9, -0.3, 1.5], "range": [3.0, 2.4, 2.1], "range_without_RPBE": [0.7, 0.5, 0.5]}}, "backward": {"rev-vdW-DF2_zero_point_change_to_the_top_eV": -0.08, "rev-vdW-DF2_prefactor_over_the_top_at_300_°C_per_s": "3.5e+12", "log10_rate_constant_per_s": {"rev-vdW-DF2": [1.0, 3.0, 4.5], "r²SCAN+rVV10": [0.8, 2.9, 4.4], "optB88-vdW": [0.7, 2.8, 4.3], "RPBE": [-1.7, 0.8, 2.6], "range": [2.7, 2.2, 1.9], "range_without_RPBE": [0.3, 0.2, 0.2]}}}, "in_rev-vdW-DF2": {"apart": {"Ru(OH)*": "Ru to 3 Ru", "RuO*": "Ru to 3 Ru", "H*": "H to 3 Ru"}, "along_the_path": {"before": {"eV_against_the_top_on_the_structures_mesh": -0.87, "parting_O2–H3_Å": 0.98, "bonded": "Ru to 3 Ru; O to 1 Ru"}, "top": {"eV_against_the_top_on_the_structures_mesh": 0.0, "parting_O2–H3_Å": 1.39, "bonded": "Ru to 3 Ru; O to 1 Ru; H to 1 Ru"}, "after": {"eV_against_the_top_on_the_structures_mesh": -1.01, "parting_O2–H3_Å": 3.34, "bonded": "Ru to 3 Ru; O to 1 Ru; H to 3 Ru"}}, "at_the_top": {"bonds_to_the_slab_Å": {"Ru1–Ru(s)": [2.33, 2.39, 2.56], "O2–Ru(s)": [2.06], "H3–Ru(s)": [1.99]}, "own_bonds_Å": {"Ru1–O2": 1.91}, "bader_charge_e": -0.37, "bader_charges_e": {"Ru1": 0.34, "O2": -0.83, "H3": 0.12}, "work_function_eV": {"clean": 5.3, "with_it": 5.15}, "d_band_centre_of_the_bonded_atoms_when_clean_eV": -1.46, "largest_move_of_a_slab_atom_Å": 0.18, "wavenumbers_cm-1": "1359i 112 127 193 201 319 449 599 846", "structure_Å": "Ru1 0.00 0.00 1.78; O2 -0.32 1.86 2.08; H3 -1.41 2.42 1.42; Ru(s) -1.43 -0.65 0.06; Ru(s) 1.54 -0.63 0.07; Ru(s) 0.10 1.90 0.06; Ru(s) -2.70 1.81 0.03"}}, "run_times": ["a search for a fragment's poses with the learned potential PET-MAD (67 atoms): 89 s on 16 vCPUs (AMD EPYC).", "a search for a step's saddles with the learned potential PET-MAD (67 atoms): 306 s on 16 vCPUs (AMD EPYC).", "rev-vdW-DF2 search for a saddle and its ends in our DFT code, with the learned potential PET-MAD choosing the steps (67 atoms): 533 s on 16 vCPUs (AMD EPYC).", "rev-vdW-DF2 relaxation of a slab in our DFT code (64 atoms): 29 s on 16 vCPUs (AMD EPYC).", "rev-vdW-DF2 single point on a slab in our DFT code, with a search for lower electronic states, 3 runs (64 to 67 atoms): 16 to 310 s each on 16 vCPUs (AMD EPYC).", "r²SCAN+rVV10 single point on a slab in our DFT code, with a search for lower electronic states, 2 runs (64 to 67 atoms): 111 to 130 s each on 16 vCPUs (AMD EPYC).", "optB88-vdW single point on a slab in our DFT code, with a search for lower electronic states, 2 runs (64 to 67 atoms): 32 to 44 s each on 16 vCPUs (AMD EPYC).", "RPBE single point on a slab in our DFT code, with a search for lower electronic states, 2 runs (64 to 67 atoms): 24 to 34 s each on 16 vCPUs (AMD EPYC).", "searches for saddles and their ends with a learned potential, and not DFT (67 atoms): 12 s on one shared H100.", "rev-vdW-DF2 force constants of an adsorbate by finite differences in our DFT code (67 atoms): 178 s on 16 vCPUs (AMD EPYC)."]}